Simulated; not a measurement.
{"formula": "Ba2Ru2Ge2N", "space_group": "C2/m", "property": "orbital make-up of the electronic states", "method": {"name": "r²SCAN, with Löwdin's projections of the states", "program": "our DFT code", "known_error": "In our tests on 61 crystals, our DFT code and VASP agreed within 0.05 eV on a centre and 1 point on a share nine times in ten, but another choice of orbitals often changes a share by 10 to 60% of itself, and typically moves a centre by 0.1 eV, or by 0.3 for an early metal's d and 0.7 for a metal's p."}, "notes": ["Our DFT code projects the states on free atoms' orbitals, made orthogonal by Löwdin's method, and our own script averages over energy, so counts and shares are approximate.", "A shell's centre is the mean energy of the middle 80% of its filled states, over all its element's atoms, and its marks are the means around their 10% and 90% points. Its count includes its share of the bonds, so a formally empty shell has one too.", "What a shell has below the lowest energy that is counted, as in the 2s bands of N, O and F, is left out, so its count can be short.", "Energies are from the Fermi level, and states are counted down to −12 eV, or −17 for Ba 5p and Ge 4s. A shell may have gaps between its marks, so its centre is a mean and needn't be a level. Weight in a distant band can pull a mark far out, and the centre too.", "Densities of states are of both spins, and are converged to about 5%, except beside narrow peaks and in dips. Those at the Fermi level are averaged over about 0.1 eV, so beside a steep edge they take in its tail.", "The rest of the states lies in shells that aren't named, such as most elements' outer s, or in no orbital, as between the atoms. Most metals' empty p shells aren't projected on, so their neighbours' counts and shares take in part of that weight.", "The empty d shell of Ba is projected on for the shares, and not for the counts.", "The d shell of Ba is wide enough to take in part of the neighbours' states, so its weight at the Fermi level can be too high.", "These states are calculated without spin–orbit coupling, which would split Ba 5p."], "values": {"filled_shells": {"Ba 5p": {"electrons_per_atom": 6.0, "centre_eV": -13.7, "lower_mark_eV": -14.1, "upper_mark_eV": -12.9}, "Ru 4d": {"electrons_per_atom": 7.2, "centre_eV": -2.79, "lower_mark_eV": -5.8, "upper_mark_eV": -0.9}, "Ge 4s": {"electrons_per_atom": 1.6, "centre_eV": -8.68, "lower_mark_eV": -9.4, "upper_mark_eV": -4.7}, "Ge 4p": {"electrons_per_atom": 3.1, "centre_eV": -2.65, "lower_mark_eV": -4.0, "upper_mark_eV": -0.8}, "N 2p": {"electrons_per_atom": 4.0, "centre_eV": -5.14, "lower_mark_eV": -6.4, "upper_mark_eV": -2.1}}, "states_at_the_fermi_level_per_eV_per_atom": 0.39, "mean_states_per_eV_per_atom_in_ranges_from_the_fermi_level": {"−1.5 to 0 eV": 0.54, "−0.3 to 0 eV": 0.33, "0 to 0.3 eV": 0.62, "0 to 1.5 eV": 0.55}, "shares_at_the_fermi_level_percent": {"Ru 4d": 43, "Ba 5d": 23, "Ge 4p": 19, "N 2p": 8, "Ge 4s": 1, "the rest": 6}, "states_at_the_fermi_level_per_eV_per_atom_of_its_element": {"Ba 5d": 0.32, "Ru 4d": 0.59, "Ge 4s": 0.014, "Ge 4p": 0.26, "N 2p": 0.21}}, "structure": {"cell": {"a": 11.817, "b": 4.158, "c": 7.739, "beta": 123.96}, "sites": [["Ba", "4i", 0.4425, 0, 0.6876], ["Ru", "4i", 0.1763, 0, 0.0614], ["Ge", "4i", 0.1992, 0, 0.7652], ["N", "2a", 0, 0, 0]], "relaxed_in": "r²SCAN", "starting_structure": "a calculated one from the Alexandria database"}, "ground_state": {"method": "r²SCAN", "program": "our DFT code", "energy_above_hull_meV_per_atom": 0, "magnetic_order": "none"}, "notes_on_the_results": {"notes": ["Within 1.5 eV of the Fermi level the density of states, per eV and atom and averaged over about 0.1 eV, is highest (0.78) at +1.20 eV. Within 1.5 eV of the Fermi level it is lowest (0.33) at −0.15 eV."]}, "run_times": {"this_property": ["Our DFT code, r²SCAN single point with density of states, 2 runs (7 atoms, 10×10×10 k-mesh, 18×18×18 k-mesh for the density of states): 71 to 85 s each on 16 vCPUs (AMD EPYC).", "Of these, the runs added for the analysis of the shells (methods run: r²SCAN) used 19 vCPU-minutes.", "Of these, the runs added for the analysis of the Fermi level (methods run: r²SCAN) used 23 vCPU-minutes.", "A calculation may also rest on runs that weren't added for it."]}}